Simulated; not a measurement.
{"formula": "InGaAs2", "space_group": "I-42d", "property": "Seebeck coefficient against doping and temperature", "of": {"carriers": "electrons"}, "method": {"name": "Boltzmann equation at a constant relaxation time, on HSE06's bands with spin–orbit coupling, as our own script fitted them to its levels and r²SCAN's", "program": "The DFT code and BoltzTraP2 26.3.1", "known_error": "In our tests on 16 doped crystals with gaps under 1 eV in r²SCAN, it missed 66 measured coefficients by 20 μV/K in the median, and nine in ten by under 70."}, "notes": ["BoltzTraP2 interpolated the bands from 140 k-points that symmetry leaves distinct, and misses further points near the edges by about 2 meV.", "Each mass is that of one parabolic band with as many electrons and the same conductivity or Seebeck coefficient.", "The values without an axis are for grains of all orientations side by side.", "While one sign of carrier conducts, the coefficient depends on how the relaxation time changes with energy, and not on its length. The second set of values has scattering in proportion to the density of states, which in doped crystals missed measurements by more, nearly always falling short, and sometimes had the wrong sign.", "Doping only moves the Fermi level in the static crystal's bands, which is crude at 10²¹ per cm³. Phonon drag and polarons are left out, and whether the crystal can be so doped or so heated isn't calculated."], "caution": "Some of these results are doubtful; see the notes after them.", "structure": {"cell": {"a": 5.875, "c": 11.654}, "sites": [["In", "4a", 0, 0, 0], ["Ga", "4b", 0, 0, 0.5], ["As", "8d", 0.2757, 0.25, 0.125]], "relaxed_in": "r²SCAN+rVV10", "starting_structure": "a calculated one from the Alexandria database"}, "values": {"net_doping_per_cm3": [1e+18, 1e+19, 1e+20, 1e+21], "seebeck_coefficient_microvolt_per_K": {"300 K": [-130, -39, null, null], "600 K": [-211, -77, null, null], "900 K": [-268, -116, null, null]}, "seebeck_coefficient_with_scattering_by_density_of_states_microvolt_per_K": {"300 K": [-82, -10, null, null], "600 K": [-149, -26, null, null], "900 K": [-198, -48, null, null]}, "seebeck_coefficient_by_axis_microvolt_per_K": {"a": {"300 K": [-130, -39, null, null], "600 K": [-211, -77, null, null], "900 K": [-268, -116, null, null]}, "c": {"300 K": [-129, -39, null, null], "600 K": [-211, -77, null, null], "900 K": [-268, -115, null, null]}}, "conductivity_over_relaxation_time_1e18_per_ohm_m_s": {"300 K": [0.5, 3.5, null, null], "600 K": [0.45, 3.4, null, null], "900 K": [0.4, 3.2, null, null]}, "conductivity_over_relaxation_time_by_axis_1e18_per_ohm_m_s": {"a": {"300 K": [0.5, 3.5, null, null], "600 K": [0.45, 3.4, null, null], "900 K": [0.4, 3.2, null, null]}, "c": {"300 K": [0.5, 3.5, null, null], "600 K": [0.45, 3.4, null, null], "900 K": [0.4, 3.2, null, null]}}, "undoped_seebeck_coefficient_microvolt_per_K": {"600 K": -515, "900 K": -331}, "undoped_seebeck_coefficient_with_scattering_by_density_of_states_microvolt_per_K": {"600 K": -651, "900 K": -422}, "undoped_seebeck_coefficient_by_axis_microvolt_per_K": {"a": {"600 K": -517, "900 K": -332}, "c": {"600 K": -512, "900 K": -329}}, "undoped_conductivity_over_relaxation_time_1e18_per_ohm_m_s": {"600 K": 0.0012, "900 K": 0.031}, "undoped_conductivity_over_relaxation_time_by_axis_1e18_per_ohm_m_s": {"a": {"600 K": 0.0012, "900 K": 0.031}, "c": {"600 K": 0.0012, "900 K": 0.031}}, "undoped_carriers_of_each_sign_per_cm3": {"600 K": 2300000000000000.0, "900 K": 6.6e+16}, "fermi_level_above_the_conduction_band_bottom_eV": {"300 K": [0.06, 0.27, null, null], "600 K": [0.03, 0.26, null, null], "900 K": [-0.03, 0.23, null, null]}, "conductivity_mass_in_electron_masses": {"300 K": [0.057, 0.08, null, null], "600 K": [0.063, 0.083, null, null], "900 K": [0.071, 0.088, null, null]}, "seebeck_mass_in_electron_masses": {"300 K": [0.05, 0.061, null, null], "600 K": [0.053, 0.062, null, null], "900 K": [0.057, 0.067, null, null]}, "highest_power_factor_over_relaxation_time_1e10_W_per_m_K2_s": {"300 K": 0.83, "600 K": 2.3, "900 K": 5.3}, "doping_at_that_power_factor_per_cm3": {"300 K": 1e+18, "600 K": 3e+18, "900 K": 4e+19}, "seebeck_coefficient_at_that_power_factor_microvolt_per_K": {"300 K": -132, "600 K": -133, "900 K": -78}, "with_a_coefficient_of_at_least_100_microvolt_per_K": {"highest_power_factor_over_relaxation_time_1e10_W_per_m_K2_s": {"900 K": 4.3}, "doping_at_that_power_factor_per_cm3": {"900 K": 1e+19}, "seebeck_coefficient_at_that_power_factor_microvolt_per_K": {"900 K": -101}}, "gap_of_these_bands_eV": 0.8}, "ground_state": {"method": "r²SCAN+rVV10", "program": "dft", "energy_above_hull_meV_per_atom": 8, "magnetic_order": "none"}, "notes_on_the_results": {"notes": ["The bands are r²SCAN's, corrected by a fit to HSE06's own levels at 42 k-points. Near the edges the fit misses a point that is left out of it by about 3 meV, on average.", "The bands have a gap of 0.80 eV, against a gap of 0.43 eV in r²SCAN with spin–orbit coupling. HSE06 was made self-consistent on a thin k-mesh, which can widen a narrow gap by about 0.05 eV.", "Within 0.3 eV of their bottom, the conduction bands have minima at Γ (one valley).", "The undoped values hang on the gap, and the coefficient above all on the assumption that electrons and holes have the same relaxation time. At 600 and 900 K they hold only for a perfect crystal, since a real one's defects can outnumber so few carriers. At 300 K the gap is too wide for the sums to give them.", "A null Seebeck coefficient at one doping is where the Fermi level would lie over 0.5 eV beyond the gap, which wasn't calculated.", "The highest power factor is sought among the dopings of 10¹⁷ to 10²¹ per cm³ that give the coefficient the carriers' own sign, and leave the Fermi level within 0.5 eV of the gap. At 900 K it is still rising at one of those limits. At 900 K its coefficient is under 100 μV/K in size, so the carriers' own conduction of heat would leave a poor thermoelectric.", "The remaining notes are on the crystal's structure and ground state.", "Only estimates put some other structures of this formula higher, so one may still be lower. They rest partly on a stored DFT result in the DFT code's r²SCAN, shifted by a fit to the scale of the DFT code's r²SCAN+rVV10, and partly on a structure that a learned potential relaxed, and DFT didn't.", "At its size, the gap in r²SCAN+rVV10 is typically 20 to 40% too narrow, by our tests, and can be under half the real one."]}, "run_times": {"this_property": ["r²SCAN single point, 2 runs (8 atoms): 7 s (75 k-points) and 13 s (200 k-points) on 4 vCPUs (AMD EPYC).", "r²SCAN single point with band energies, 2 runs (8 atoms, 147 k-points): 11 s (bands at 3 k-points) and 21 s (bands at 70 k-points) on 4 vCPUs (AMD EPYC).", "r²SCAN+SOC single point with band energies, 6 runs (8 atoms, 5×5×5 k-mesh): from 11 s (bands at 6 k-points) to 33 s (bands at 72 k-points) on 16 vCPUs (AMD EPYC), summing to 2.0 min.", "Gaussian-process model of a hybrid's correction to the bands, 3 runs: 1 to 2 s each on 4 vCPUs (AMD EPYC), summing to 4 s.", "HSE06+SOC single point with band energies, 2 runs (8 atoms, 16 k-points, light settings): 3.0 min (bands at 16 k-points) and 3.4 min (bands at 21 k-points) on 16 vCPUs (AMD EPYC).", "BoltzTraP2, band interpolation and Boltzmann transport (8 atoms, 10 bands, 140 irreducible k-points): 8 s on 4 vCPUs (AMD EPYC).", "BoltzTraP2, band interpolation and search for valleys (8 atoms, 10 bands, 140 irreducible k-points): 8 s on 4 vCPUs (AMD EPYC).", "Together these used 2.3 vCPU-hours."]}}